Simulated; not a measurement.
{"formula": "LaNi3Au2", "space_group": "P6/mmm", "property": "Bader charges", "method": {"name": "r²SCAN, with Bader's analysis of the density", "program": "our DFT code", "known_error": "In our tests on over 100 crystals, our DFT code's and VASP's mean charges of an element differed by 0.01 e in the median, and by about 0.3 e at most, in perchlorates, where our DFT code's match a calculation with all the electrons."}, "notes": ["A Bader charge is not an oxidation state: in a salt it's usually smaller, and in an alloy it also counts how the atoms share the space.", "Our own script averages the atoms' charges, and gives any maximum of the density on a bond between two like atoms of a non-metal or metalloid to those atoms.", "Electrons between the atoms, as in an electride, count as an atom's unless the density has a maximum there.", "The values leave out spin–orbit coupling."], "caution": "The crystal's structure or ground state is in some doubt; see the notes after the results.", "structure": {"cell": {"a": 5.285, "c": 4.188}, "sites": [["La", "1a", 0, 0, 0], ["Ni", "3g", 0.5, 0, 0.5], ["Au", "2c", "1/3", "2/3", 0]], "relaxed_in": "r²SCAN", "starting_structure": "a calculated one from the Alexandria database"}, "values": {"mean_charges_e": {"La": 1.65, "Ni": -0.07, "Au": -0.73}, "mean_basin_volumes_Å3": {"La": 20.5, "Ni": 14.1, "Au": 19.3}}, "ground_state": {"method": "r²SCAN", "program": "our DFT code", "energy_above_hull_meV_per_atom": 112, "magnetic_order": "ferromagnetic", "kind_of_order_is_decided_in_this_method": false}, "notes_on_the_results": {"notes": ["The remaining notes are on the crystal's structure and ground state.", "The magnetic order is undecided, since the lowest states are too close to rank with confidence. DFT often gives a metal weak moments that the real one lacks, so this one's may not be real."]}, "run_times": {"this_property": ["Our DFT code, r²SCAN single point with Bader charges (6 atoms, 1,200 k-points, spin-polarised): 98 s on 4 vCPUs (AMD EPYC)."]}}